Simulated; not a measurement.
{"formula": "Pt9AuGa2", "space_group": "P4/mmm", "property": "Bader charges", "method": {"name": "r²SCAN, with Bader's analysis of the density", "program": "our DFT code", "known_error": "In our tests on over 100 crystals, our DFT code's and VASP's mean charges of an element differed by 0.01 e in the median, and by about 0.3 e at most, in perchlorates, where our DFT code's match a calculation with all the electrons."}, "notes": ["Sites are numbered by element in the order of the structure's list, and are given only where an element's atoms differ by 0.05 e or more.", "A Bader charge is not an oxidation state: in a salt it's usually smaller, and in an alloy it also counts how the atoms share the space.", "Our own script averages the atoms' charges, and gives any maximum of the density on a bond between two like atoms of a non-metal or metalloid to those atoms.", "Electrons between the atoms, as in an electride, count as an atom's unless the density has a maximum there.", "The values leave out spin–orbit coupling."], "structure": {"cell": {"a": 3.925, "c": 11.864}, "sites": [["Pt", "1a", 0, 0, 0], ["Pt", "2e", 0, 0.5, 0.5], ["Pt", "2g", 0, 0, 0.3387], ["Pt", "4i", 0, 0.5, 0.1753], ["Au", "1c", 0.5, 0.5, 0], ["Ga", "2h", 0.5, 0.5, 0.331]], "relaxed_in": "r²SCAN", "starting_structure": "a calculated one from the Alexandria database"}, "values": {"mean_charges_e": {"Pt": -0.23, "Au": 0.03, "Ga": 1.03}, "charges_of_unlike_sites_e": {"Pt1": -0.07, "Pt2": -0.31, "Pt3": -0.29, "Pt4": -0.21}, "mean_basin_volumes_Å3": {"Pt": 16.3, "Au": 15.8, "Ga": 10.1}}, "ground_state": {"method": "r²SCAN", "program": "our DFT code", "energy_above_hull_meV_per_atom": 49, "magnetic_order": "none"}, "run_times": {"this_property": ["Our DFT code, r²SCAN single point with Bader charges (12 atoms, 486 k-points): 51 s on 4 vCPUs (Intel Xeon)."]}}